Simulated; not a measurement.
{"formula": "SrCaSn4", "space_group": "F-43m", "property": "relaxed structure and formation energy", "method": {"name": "r²SCAN", "program": "dft", "known_error": "On alloys and other crystals with few anions or none in our tests, it missed measured formation enthalpies by 0.05 eV per atom and volumes by 1.5% on average. Its competing phases and elements may have used any of our builds. Put on one zero, their energies agreed within 0.13 meV per atom in nine of ten, but about one magnetic run in fifty ended in another state."}, "notes": ["A learned potential took the relaxation's first steps, and DFT finished it. No distortion of lower symmetry was looked for, except any that an order of spins or orbitals brings, so the crystal may be unstable against one.", "The values with spin–orbit coupling rest on a further run, with no atom moved. All the others leave it out.", "The hull is built from a list of measured and predicted phases of these elements, in the same method. Most of those were relaxed by a learned potential and then loosely by DFT, which in a few left the potential's cell as it was.", "The formation energy is relative to fcc Sr (ferromagnetic in r²SCAN, unlike the real metal; the moments lower that metal by about 8 meV per Sr atom), fcc Ca and grey Sn.", "Our list of phases has no other structure of this formula, so none was compared.", "r²SCAN puts grey tin, the reference for Sn, about 0.1 eV per atom too far below white tin, the metal (against the real difference in Mehl et al., arXiv:2010.07168). So a metal's formation energy can be about 0.1 eV too high for each Sn atom, as our fit to measured intermetallics also finds, with a wide scatter. That changes its energy above the hull only where elemental Sn is a competing phase."], "caution": "Some of these results are doubtful; see the notes after them.", "structure": {"cell": {"a": 8.916}, "sites": [["Sr", "4a", 0, 0, 0], ["Ca", "4c", 0.25, 0.25, 0.25], ["Sn", "16e", 0.6262, 0.6262, 0.6262]], "relaxed_in": "r²SCAN", "before_relaxation": {"source": "a calculated one from the Alexandria database", "space_group": "F-43m", "cell": {"a": 8.967}, "sites": [["Sr", "4a", 0, 0, 0], ["Ca", "4c", 0.25, 0.25, 0.25], ["Sn", "16e", 0.6247, 0.6247, 0.6247]]}}, "values": {"formation_energy_eV_per_atom": -0.401, "energy_above_hull_meV_per_atom": 175, "cohesive_energy_eV_per_atom": 3.22, "band_gap_eV": 0.0, "states_at_fermi_level_per_eV_per_atom": 0.26, "unenhanced_sommerfeld_coefficient_mJ_per_K2_per_mol_of_atoms": 0.62, "density_g_per_cm3": 5.65, "volume_Å3_per_atom": 29.53, "magnetic_order": "none", "formation_energy_with_spin_orbit_eV_per_atom": -0.399, "band_gap_with_spin_orbit_eV": 0.0, "states_at_fermi_level_with_spin_orbit_per_eV_per_atom": 0.21, "dimensions_of_bonding": 3, "is_polar": false, "nearest_neighbours_Å": {"Sn–Sn": 3.12, "Sr–Sn": 3.69, "Ca–Sn": 3.7}, "neighbours": {"Sr": "12 Sn at 3.69 Å and 4 Ca at 3.86 Å", "Ca": "12 Sn at 3.70 Å and 4 Sr at 3.86 Å", "Sn": "6 Sn (3 at 3.12 and 3 at 3.18 Å), 3 Sr at 3.69 Å and 3 Ca at 3.70 Å"}, "lowest_mixture_of_other_formulas": [{"formula": "CaSn2", "space_group": "R-3m", "share_of_atoms": 0.5, "formation_energy_eV_per_atom": -0.548, "structure_is_by_analogy": true}, {"formula": "SrSn2", "space_group": "P6_3mc", "share_of_atoms": 0.5, "formation_energy_eV_per_atom": -0.604, "structure_is_by_analogy": true}], "energy_above_that_mixture_meV_per_atom": 175}, "notes_on_the_results": {"notes": ["The states at the Fermi level are averaged over about 0.1 eV. Its bands overlap so little that this average may be what gives it most of them, so they and the Sommerfeld coefficient are only rough.", "No lower state came from starting with parallel or opposed spins. The first, coarse run had moments, which died in the relaxation.", "It has no gap, as the valence and conduction bands overlap, by at least 0.11 eV.", "With spin–orbit coupling it has no gap, as the valence and conduction bands overlap by at least 0.10 eV. Without it there is none, as they overlap by at least 0.11 eV. The two overlaps come from different k-points, so a change in them needn't all be the coupling's."]}, "run_times": {"relaxation_and_ground_state": ["The learned potential PET-MAD, first guess at the structure, which DFT may not use (6 atoms): 15 s on 4 vCPUs (AMD EPYC).", "r²SCAN single point, 9 runs: from 8 s (6 atoms, 6×6×6 k-mesh, spin-polarised, light settings) to 36 s (12 atoms, 108 k-points, spin-polarised, light settings) on 4 vCPUs (AMD EPYC), summing to 2.7 min.", "r²SCAN relaxation, 3 runs (6 atoms): from 20 s (8×8×8 k-mesh, 5 steps) to 25 s (6×6×6 k-mesh, spin-polarised, 6 steps) on 4 vCPUs (AMD EPYC), summing to 69 s.", "r²SCAN single point with band energies, 6 runs (6 atoms): from 9 s (8×8×8 k-mesh, bands at 10 k-points) to 26 s (8×8×8 k-mesh, bands at 145 k-points) on 4 vCPUs (AMD EPYC), summing to 1.8 min.", "r²SCAN single point with density of states (6 atoms, 5×5×5 k-mesh, 10×10×10 k-mesh for the density of states): 13 s on 4 vCPUs (AMD EPYC).", "r²SCAN+SOC single point with density of states (6 atoms, 5×5×5 k-mesh, 10×10×10 k-mesh for the density of states): 15 s on 16 vCPUs (AMD EPYC).", "r²SCAN+SOC single point with band energies (6 atoms, 5×5×5 k-mesh, bands at 8 k-points): 13 s on 4 vCPUs (AMD EPYC).", "Together these used 29 vCPU-minutes."]}}